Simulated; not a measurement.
{"formula": "Y2PdSn", "space_group": "Amm2", "property": "Mössbauer parameters", "of": {"nucleus": "119Sn"}, "method": {"name": "r²SCAN", "program": "dft", "known_error": "In our tests its isomer shifts missed 27 measured ones by 0.12 mm/s on average, and its splittings were typically a quarter off, and too large for tin(II)."}, "notes": ["The parameters are for atoms at rest. Velocities are for the γ ray of 23.87 keV. The splitting has the sign of eQVzz, for the excited level's tabulated quadrupole moment Q of −132 mb (Stone, IAEA, INDC(NDS)-0833, 2021).", "The isomer shift is against CaSnO₃ or SnO₂, from the density at the nucleus by a straight line that is fitted to the measured shifts of 27 sites. How well it ranks similar crystals hasn't been tested.", "Spin–orbit coupling is left out, which can move the gradients at and beside Sn. In our tests it moved some heavy elements' by next to nothing, and Bi's in Bi₂Se₃ by over half.", "Where the asymmetry is near 1, the signs and Vzz's axis say little."], "values": {"sites": {"Sn": {"isomer_shift_mm_per_s": 1.79, "quadrupole_splitting_mm_per_s": 0.19, "Vzz_1e21_V_per_m2": -2.0, "asymmetry": 0.88, "Vzz_axis": "along c (towards a neighbouring Y)"}}}, "structure": {"cell": {"a": 4.458, "b": 4.024, "c": 11.222}, "sites": [["Y", "2a", 0, 0, 0], ["Y", "2b", 0.5, 0, 0.2843], ["Pd", "2a", 0, 0, 0.7289], ["Sn", "2b", 0.5, 0, 0.5655]], "relaxed_in": "r²SCAN", "starting_structure": "a calculated one from the Open Quantum Materials Database"}, "ground_state": {"method": "r²SCAN", "program": "dft", "energy_above_hull_meV_per_atom": 60, "magnetic_order": "none"}, "notes_on_the_results": {"notes": ["By Löwdin's projections, Sn's valence shell holds 1.34 s and 3.37 p electrons, of which the p orbital along the axis of Vzz holds 1.17 electrons, and the two across it 1.10 each on average. These counts move charge from anions to cations, so they compare only between sites with like neighbours, and to about 0.03 electron. In our tests an imbalance of under 0.2 electron followed the gradient poorly. In a few test crystals an s electron was worth about +3.6 mm/s of shift, and a p electron −0.4.", "The remaining notes are on the crystal's structure and ground state.", "Another structure of this formula, one from Alexandria in space group P2_1/m, lies 43 meV per atom below the crystal."]}, "run_times": {"this_property": ["r²SCAN single point with electric field gradients, 2 runs (4 atoms): 11 s (3,900 k-points) and 33 s (10,164 k-points) on 16 vCPUs (AMD EPYC).", "r²SCAN single point (4 atoms, 2,112 k-points): 67 s on 4 vCPUs (Intel Xeon).", "Together these used 16 vCPU-minutes."]}}